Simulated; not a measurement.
{"formula": "SrP2O6", "space_group": "P2_1/c", "property": "orbital make-up of the electronic states", "method": {"name": "r²SCAN, with Löwdin's projections of the states", "program": "our DFT code", "known_error": "In our tests on 61 crystals, our DFT code and VASP agreed within 0.05 eV on a centre and 1 point on a share nine times in ten, but another choice of orbitals often changes a share by 10 to 60% of itself, and typically moves a centre by 0.1 eV, or by 0.3 for an early metal's d and 0.7 for a metal's p."}, "notes": ["Our DFT code projects the states on free atoms' orbitals, made orthogonal by Löwdin's method, and our own script averages over energy, so counts and shares are approximate.", "A shell's centre is the mean energy of the middle 80% of its filled states, over all its element's atoms, and its marks are the means around their 10% and 90% points. Its count includes its share of the bonds, so a formally empty shell has one too.", "What a shell has below the lowest energy that is counted, as in the 2s bands of N, O and F, is left out, so its count can be short.", "Energies are from the valence-band top, and states are counted down to −12 eV. A shell may have gaps between its marks, so its centre is a mean and needn't be a level. Weight in a distant band can pull a mark far out, and the centre too.", "The shares of the highest filled and the lowest empty state are means over any states that are degenerate with them. Those within 0.3 eV can differ, since a flatter band nearby can outweigh that state.", "The empty d shell of Sr is projected on for the shares, and not for the counts.", "The d shell of Sr is wide enough to take in part of the neighbours' states, so its weight in the filled states can be too high.", "The remaining notes are on the crystal's structure and ground state.", "The gap in r²SCAN is typically 20 to 30% too narrow, by our tests."], "caution": "Some of these results are doubtful; see the notes after them.", "values": {"filled_shells": {"P 3p": {"electrons_per_atom": 1.1, "centre_eV": -5.21, "lower_mark_eV": -9.5, "upper_mark_eV": -1.6}, "O 2p": {"electrons_per_atom": 5.0, "centre_eV": -2.52, "lower_mark_eV": -6.6, "upper_mark_eV": -0.3}}, "shares_within_0.3_eV_of_the_valence_band_top_percent": {"O 2p": 97, "P 3p": 1, "Sr 4d": 1, "the rest": 2}, "shares_within_0.3_eV_of_the_conduction_band_bottom_percent": {"O 2p": 4, "Sr 4d": 2, "P 3p": 1, "the rest": 93}, "shares_of_the_highest_filled_state_percent": {"O 2p": 98, "P 3p": 1, "the rest": 1}, "shares_of_the_lowest_empty_state_percent": {"O 2p": 3, "Sr 4d": 1, "the rest": 96}}, "structure": {"cell": {"a": 4.505, "b": 10.923, "c": 10.41, "beta": 91.67}, "sites": [["Sr", "4e", 0.0294, 0.1926, 0.0138], ["P", "4e", 0.0698, 0.5125, 0.7834], ["P", "4e", 0.4358, 0.6519, 0.2071], ["O", "4e", 0.0175, 0.121, 0.6431], ["O", "4e", 0.0411, 0.5141, 0.6398], ["O", "4e", 0.1012, 0.6109, 0.1693], ["O", "4e", 0.395, 0.0279, 0.3306], ["O", "4e", 0.4695, 0.6732, 0.348], ["O", "4e", 0.4985, 0.2485, 0.8858]], "relaxed_in": "r²SCAN", "starting_structure": "a calculated one from the Materials Project"}, "ground_state": {"method": "r²SCAN", "program": "our DFT code", "energy_above_hull_meV_per_atom": 7, "magnetic_order": "none"}, "notes_on_the_results": {"notes": ["The rest of the states lies in shells that aren't named, such as most elements' outer s, or in no orbital, as between the atoms. At the conduction-band bottom it is so large that the named shells are a poor description. Most metals' empty p shells aren't projected on, so their neighbours' counts and shares take in part of that weight.", "The remaining notes are on the crystal's structure and ground state.", "The crystal lies 7 meV per atom above another structure of this formula, a measured one (COD 8104077) in space group P2_1/c too but with its atoms arranged differently."]}, "run_times": {"this_property": ["Our DFT code, r²SCAN single point with density of states, 2 runs (36 atoms, 54 k-points, 360-point k-mesh for the density of states): 59 to 67 s each on 16 vCPUs (AMD EPYC).", "Of these, the runs added for the analysis of the shells (methods run: r²SCAN) used 16 vCPU-minutes.", "Of these, the runs added for the analysis of the band edges (methods run: r²SCAN) used 18 vCPU-minutes.", "A calculation may also rest on runs that weren't added for it."]}}